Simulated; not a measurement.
{"series": "dissociative adsorption, as the site changes (reaction: SiHCl₃(g) → SiCl₃* + H*; crystal: Si; face: (001)-2×1; cover of the other sites: none; site's atoms: Ge and Ge)", "what_changes": "the site", "about": "These values are gathered from the members' own records, and the series may have further members that aren't given here. A pair of members is compared in the methods that have both. The methods disagree on it if two put it in opposite orders, each by more than any stated margin, and it's otherwise too close to tell if one is within that margin. Signs are counted likewise. A percentage is null where the mean size is within the margin. Agreement between methods doesn't show that they're right.", "quantities": [{"quantity": "the barrier from the lowest earlier minimum on the surface to the saddle, in eV", "methods_and_checks": ["Plane-wave PAW DFT on slabs in the DFT code, with no zero-point terms. A learned potential proposed the structures, r²SCAN+rVV10 converged them, and any other method is a single point on those. This sort of step missed our check against measurements. Against 3 measured activation energies of hydrides' and HCl's sticking on Si(001) and Ge(001), with zero-point terms added and the lowest of our mechanisms for each, r²SCAN+rVV10 was off by 0.33 eV on average (98% of their mean size), and too low in each. On the same structures the error was 0.26 eV (77%) in HSE06-D3(BJ), 0.21 eV (62%) in rev-vdW-DF2, 0.19 eV (57%) in RPBE. An apparent activation energy of sticking is only a rough measure of the saddle's energy from the gas. RPBE has no dispersion term, so can put a state that dispersion binds, as it does a large adsorbed molecule, far too high. The methods' agreement is therefore also counted without it."], "members": [{"member": "at neighbouring atoms of two dimers in one row (bare Ge and bare Ge)", "note": "Its own record lists a doubt.", "r²SCAN+rVV10": 0.45, "HSE06-D3(BJ)": 0.56, "rev-vdW-DF2": 0.46, "RPBE": 0.43}, {"member": "at the two atoms of one dimer (bare Ge and bare Ge)", "r²SCAN+rVV10": 0.59, "HSE06-D3(BJ)": 0.67, "rev-vdW-DF2": 0.65, "RPBE": 0.63}], "agreement": {"margin": 0.03, "all methods but RPBE": {"on_each_member's_sign": {"agree": 2, "disagree": 0}, "on_each_pair's_order": {"agree": 1, "disagree": 0}}, "all methods": {"on_each_member's_sign": {"agree": 2, "disagree": 0}, "on_each_pair's_order": {"agree": 1, "disagree": 0}}, "HSE06-D3(BJ) against r²SCAN+rVV10": {"on_each_member's_sign": {"agree": 2, "disagree": 0}, "on_each_pair's_order": {"agree": 1, "disagree": 0}, "mean_difference": 0.095, "mean_absolute_difference_as_percent_of_the_mean_size": 18.3, "mean_absolute_difference_in_changes_between_members_as_percent_of_their_mean_size": 21.4}, "rev-vdW-DF2 against r²SCAN+rVV10": {"on_each_member's_sign": {"agree": 2, "disagree": 0}, "on_each_pair's_order": {"agree": 1, "disagree": 0}, "mean_difference": 0.035, "mean_absolute_difference_as_percent_of_the_mean_size": 6.7, "mean_absolute_difference_in_changes_between_members_as_percent_of_their_mean_size": 35.7}, "RPBE against r²SCAN+rVV10": {"on_each_member's_sign": {"agree": 2, "disagree": 0}, "on_each_pair's_order": {"agree": 1, "disagree": 0}, "mean_difference": 0.01, "mean_absolute_difference_as_percent_of_the_mean_size": 5.8, "mean_absolute_difference_in_changes_between_members_as_percent_of_their_mean_size": 42.9}}}, {"quantity": "the largest rise on the whole way from the reactants to the products, any desorption included, in eV", "methods_and_checks": ["Plane-wave PAW DFT on slabs in the DFT code, with no zero-point terms. A learned potential proposed the structures, r²SCAN+rVV10 converged them, and any other method is a single point on those. This sort of step missed our check against measurements. Against 3 measured activation energies of hydrides' and HCl's sticking on Si(001) and Ge(001), with zero-point terms added and the lowest of our mechanisms for each, r²SCAN+rVV10 was off by 0.33 eV on average (98% of their mean size), and too low in each. On the same structures the error was 0.26 eV (77%) in HSE06-D3(BJ), 0.21 eV (62%) in rev-vdW-DF2, 0.19 eV (57%) in RPBE. An apparent activation energy of sticking is only a rough measure of the saddle's energy from the gas. RPBE has no dispersion term, so can put a state that dispersion binds, as it does a large adsorbed molecule, far too high. The methods' agreement is therefore also counted without it."], "members": [{"member": "at neighbouring atoms of two dimers in one row (bare Ge and bare Ge)", "note": "Its own record lists a doubt.", "r²SCAN+rVV10": 0.45, "HSE06-D3(BJ)": 0.56, "rev-vdW-DF2": 0.46, "RPBE": 0.77}, {"member": "at the two atoms of one dimer (bare Ge and bare Ge)", "r²SCAN+rVV10": 0.59, "HSE06-D3(BJ)": 0.67, "rev-vdW-DF2": 0.65, "RPBE": 0.83}], "agreement": {"margin": 0.03, "all methods but RPBE": {"on_each_member's_sign": {"agree": 2, "disagree": 0}, "on_each_pair's_order": {"agree": 1, "disagree": 0}}, "all methods": {"on_each_member's_sign": {"agree": 2, "disagree": 0}, "on_each_pair's_order": {"agree": 1, "disagree": 0}}, "HSE06-D3(BJ) against r²SCAN+rVV10": {"on_each_member's_sign": {"agree": 2, "disagree": 0}, "on_each_pair's_order": {"agree": 1, "disagree": 0}, "mean_difference": 0.095, "mean_absolute_difference_as_percent_of_the_mean_size": 18.3, "mean_absolute_difference_in_changes_between_members_as_percent_of_their_mean_size": 21.4}, "rev-vdW-DF2 against r²SCAN+rVV10": {"on_each_member's_sign": {"agree": 2, "disagree": 0}, "on_each_pair's_order": {"agree": 1, "disagree": 0}, "mean_difference": 0.035, "mean_absolute_difference_as_percent_of_the_mean_size": 6.7, "mean_absolute_difference_in_changes_between_members_as_percent_of_their_mean_size": 35.7}, "RPBE against r²SCAN+rVV10": {"on_each_member's_sign": {"agree": 2, "disagree": 0}, "on_each_pair's_order": {"agree": 1, "disagree": 0}, "mean_difference": 0.28, "mean_absolute_difference_as_percent_of_the_mean_size": 53.8, "mean_absolute_difference_in_changes_between_members_as_percent_of_their_mean_size": 57.1}}}, {"quantity": "the saddle's energy from the gas, in eV", "methods_and_checks": ["Plane-wave PAW DFT on slabs in the DFT code, with no zero-point terms. A learned potential proposed the structures, r²SCAN+rVV10 converged them, and any other method is a single point on those. This sort of step missed our check against measurements. Against 3 measured activation energies of hydrides' and HCl's sticking on Si(001) and Ge(001), with zero-point terms added and the lowest of our mechanisms for each, r²SCAN+rVV10 was off by 0.33 eV on average (98% of their mean size), and too low in each. On the same structures the error was 0.26 eV (77%) in HSE06-D3(BJ), 0.21 eV (62%) in rev-vdW-DF2, 0.19 eV (57%) in RPBE. An apparent activation energy of sticking is only a rough measure of the saddle's energy from the gas. RPBE has no dispersion term, so can put a state that dispersion binds, as it does a large adsorbed molecule, far too high. The methods' agreement is therefore also counted without it."], "members": [{"member": "at neighbouring atoms of two dimers in one row (bare Ge and bare Ge)", "note": "Its own record lists a doubt.", "r²SCAN+rVV10": 0.01, "HSE06-D3(BJ)": -0.09, "rev-vdW-DF2": 0.04, "RPBE": 0.77}, {"member": "at the two atoms of one dimer (bare Ge and bare Ge)", "r²SCAN+rVV10": 0.13, "HSE06-D3(BJ)": 0.05, "rev-vdW-DF2": 0.2, "RPBE": 0.83}], "agreement": {"margin": 0.03, "all methods but RPBE": {"on_each_member's_sign": {"agree": 1, "disagree": 1}, "on_each_pair's_order": {"agree": 1, "disagree": 0}}, "all methods": {"on_each_member's_sign": {"agree": 1, "disagree": 1}, "on_each_pair's_order": {"agree": 1, "disagree": 0}}, "HSE06-D3(BJ) against r²SCAN+rVV10": {"on_each_member's_sign": {"agree": 1, "disagree": 0, "too_close_to_tell": 1}, "on_each_pair's_order": {"agree": 1, "disagree": 0}, "mean_difference": -0.09, "mean_absolute_difference_as_percent_of_the_mean_size": 128.6, "mean_absolute_difference_in_changes_between_members_as_percent_of_their_mean_size": 16.7}, "rev-vdW-DF2 against r²SCAN+rVV10": {"on_each_member's_sign": {"agree": 1, "disagree": 0, "too_close_to_tell": 1}, "on_each_pair's_order": {"agree": 1, "disagree": 0}, "mean_difference": 0.05, "mean_absolute_difference_as_percent_of_the_mean_size": 71.4, "mean_absolute_difference_in_changes_between_members_as_percent_of_their_mean_size": 33.3}, "RPBE against r²SCAN+rVV10": {"on_each_member's_sign": {"agree": 1, "disagree": 0, "too_close_to_tell": 1}, "on_each_pair's_order": {"agree": 1, "disagree": 0}, "mean_difference": 0.73, "mean_absolute_difference_as_percent_of_the_mean_size": 1042.9, "mean_absolute_difference_in_changes_between_members_as_percent_of_their_mean_size": 50.0}}}, {"quantity": "the adsorption energy, in eV", "methods_and_checks": ["Plane-wave PAW DFT on slabs in the DFT code, with no zero-point terms. A learned potential proposed the structures, r²SCAN+rVV10 converged them, and any other method is a single point on those. This sort of step missed our check against measurements. Against 3 measured activation energies of hydrides' and HCl's sticking on Si(001) and Ge(001), with zero-point terms added and the lowest of our mechanisms for each, r²SCAN+rVV10 was off by 0.33 eV on average (98% of their mean size), and too low in each. On the same structures the error was 0.26 eV (77%) in HSE06-D3(BJ), 0.21 eV (62%) in rev-vdW-DF2, 0.19 eV (57%) in RPBE. An apparent activation energy of sticking is only a rough measure of the saddle's energy from the gas. RPBE has no dispersion term, so can put a state that dispersion binds, as it does a large adsorbed molecule, far too high. The methods' agreement is therefore also counted without it."], "members": [{"member": "at neighbouring atoms of two dimers in one row (bare Ge and bare Ge)", "note": "Its own record lists a doubt.", "r²SCAN+rVV10": -0.43, "HSE06-D3(BJ)": -0.65, "rev-vdW-DF2": -0.43, "RPBE": 0.34}, {"member": "at the two atoms of one dimer (bare Ge and bare Ge)", "r²SCAN+rVV10": -0.46, "HSE06-D3(BJ)": -0.62, "rev-vdW-DF2": -0.45, "RPBE": 0.2}], "agreement": {"margin": 0.03, "all methods but RPBE": {"on_each_member's_sign": {"agree": 2, "disagree": 0}, "on_each_pair's_order": {"agree": 0, "disagree": 0, "too_close_to_tell": 1}}, "all methods": {"on_each_member's_sign": {"agree": 0, "disagree": 2}, "on_each_pair's_order": {"agree": 0, "disagree": 0, "too_close_to_tell": 1}}, "HSE06-D3(BJ) against r²SCAN+rVV10": {"on_each_member's_sign": {"agree": 2, "disagree": 0}, "on_each_pair's_order": {"agree": 0, "disagree": 0, "too_close_to_tell": 1}, "mean_difference": -0.19, "mean_absolute_difference_as_percent_of_the_mean_size": 42.7, "mean_absolute_difference_in_changes_between_members_as_percent_of_their_mean_size": 200.0}, "rev-vdW-DF2 against r²SCAN+rVV10": {"on_each_member's_sign": {"agree": 2, "disagree": 0}, "on_each_pair's_order": {"agree": 0, "disagree": 0, "too_close_to_tell": 1}, "mean_difference": 0.005, "mean_absolute_difference_as_percent_of_the_mean_size": 1.1, "mean_absolute_difference_in_changes_between_members_as_percent_of_their_mean_size": 33.3}, "RPBE against r²SCAN+rVV10": {"on_each_member's_sign": {"agree": 0, "disagree": 2}, "on_each_pair's_order": {"agree": 0, "disagree": 0, "too_close_to_tell": 1}, "mean_difference": 0.715, "mean_absolute_difference_as_percent_of_the_mean_size": 160.7, "mean_absolute_difference_in_changes_between_members_as_percent_of_their_mean_size": 366.7}}}, {"quantity": "the reaction energy, in eV", "methods_and_checks": ["Plane-wave PAW DFT on slabs in the DFT code, with no zero-point terms. A learned potential proposed the structures, r²SCAN+rVV10 converged them, and any other method is a single point on those. This sort of step missed our check against measurements. Against 3 measured activation energies of hydrides' and HCl's sticking on Si(001) and Ge(001), with zero-point terms added and the lowest of our mechanisms for each, r²SCAN+rVV10 was off by 0.33 eV on average (98% of their mean size), and too low in each. On the same structures the error was 0.26 eV (77%) in HSE06-D3(BJ), 0.21 eV (62%) in rev-vdW-DF2, 0.19 eV (57%) in RPBE. An apparent activation energy of sticking is only a rough measure of the saddle's energy from the gas. RPBE has no dispersion term, so can put a state that dispersion binds, as it does a large adsorbed molecule, far too high. The methods' agreement is therefore also counted without it."], "members": [{"member": "at neighbouring atoms of two dimers in one row (bare Ge and bare Ge)", "note": "Its own record lists a doubt.", "r²SCAN+rVV10": -1.75, "HSE06-D3(BJ)": -1.88, "rev-vdW-DF2": -1.29, "RPBE": -0.55}, {"member": "at the two atoms of one dimer (bare Ge and bare Ge)", "r²SCAN+rVV10": -1.86, "HSE06-D3(BJ)": -2.03, "rev-vdW-DF2": -1.57, "RPBE": -0.85}], "agreement": {"margin": 0.03, "all methods but RPBE": {"on_each_member's_sign": {"agree": 2, "disagree": 0}, "on_each_pair's_order": {"agree": 1, "disagree": 0}}, "all methods": {"on_each_member's_sign": {"agree": 2, "disagree": 0}, "on_each_pair's_order": {"agree": 1, "disagree": 0}}, "HSE06-D3(BJ) against r²SCAN+rVV10": {"on_each_member's_sign": {"agree": 2, "disagree": 0}, "on_each_pair's_order": {"agree": 1, "disagree": 0}, "mean_difference": -0.15, "mean_absolute_difference_as_percent_of_the_mean_size": 8.3, "mean_absolute_difference_in_changes_between_members_as_percent_of_their_mean_size": 36.4}, "rev-vdW-DF2 against r²SCAN+rVV10": {"on_each_member's_sign": {"agree": 2, "disagree": 0}, "on_each_pair's_order": {"agree": 1, "disagree": 0}, "mean_difference": 0.375, "mean_absolute_difference_as_percent_of_the_mean_size": 20.8, "mean_absolute_difference_in_changes_between_members_as_percent_of_their_mean_size": 154.5}, "RPBE against r²SCAN+rVV10": {"on_each_member's_sign": {"agree": 2, "disagree": 0}, "on_each_pair's_order": {"agree": 1, "disagree": 0}, "mean_difference": 1.1, "mean_absolute_difference_as_percent_of_the_mean_size": 61.2, "mean_absolute_difference_in_changes_between_members_as_percent_of_their_mean_size": 172.7}}}]}